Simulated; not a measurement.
{"step": "In–H → bare In + H in a nearby bond", "site": "a dangling bond on In, backed by two P and one O", "place": "0.4 Å into the InP from interface 2, the lower cation-terminated (001) face of InP under Al₂O₃", "stack": "Al₂O₃ on In-terminated InP(001)", "series": ["H that leaves one passivated site, to end in a nearby bond (at H122, a dangling bond on In, backed by two P and one O) in a stack of Al₂O₃ on In-terminated InP(001), by the charge", "the step X–H → bare X + H in a nearby bond (X is the site's own atom), at the dangling bonds in a stack of Al₂O₃ on In-terminated InP(001)"], "model": "The clean cell has 262 atoms and is 11.8 × 11.8 Å in the plane. It repeats 19 Å of InP and 13 Å of amorphous Al₂O₃, with no vacuum. The cell is a periodic stack of 19 Å of InP(001), at its own r²SCAN lattice in the plane, and 13 Å of amorphous Al₂O₃, of about 3.2 g/cm³. The channel's two faces have 34 In–O and 2 In–H bonds. The film has just enough oxygen to close every shell. The learned potentials NEP89 and PET-MAD melted the film and cooled it over about 140 ps, with restraints that kept the faces' chosen bonds, the layers and a small dipole, and kept it from crystallising. It was chosen from several such quenches for a clean gap and a weak field in the channel, in r²SCAN, as Al₂O₃ on cation-terminated In₀.₅Ga₀.₅As(001), whose elements were then changed. r²SCAN made and undid 12 defects in it, to let it settle, and relaxed its atoms and its period. A real interface has many local structures, and this is only one model. The disorder of so small a cell leaves a built-in field of about 0.5 V/nm in the film, in HSE06, which shifts its levels with depth.", "method": "Plane-wave PAW DFT in our DFT code, with waves that fade out about a cutoff of 510 eV and end at 561, the one k-point (¼, ¼, ¼) and 0.01 eV of Gaussian smearing. A model of springs sketched routes for this step, with its possible partners and the sides from which they meet. A learned potential followed those, and proposed 3 routes. The meta-GGA r²SCAN took a single point at each one's top, and relaxed the ends of each, with all atoms free in a fixed lattice. It ran a climbing-image nudged elastic band of five inner images on 1 of them. The screened hybrid HSE06 then relaxed that route's ends and band again. The values in the double range-separated hybrid HISS are single points on HSE06's structures. The values in the GGA RPBE are single points on r²SCAN's structures. The periodic images of each stage's fitted dipole are removed by this study's own model of layered dielectrics. Every functional's start, top and end were solved with a search for lower electronic states. This is one step at one site of one model, and another mechanism can be lower. The energies have no vibrations, tunnelling or temperature.", "known_errors": "Against 10 measured activation energies of H₂'s reaction with dangling bonds and of the H's loss, with zero-point terms, HSE06 was 0.35 eV off on average (16% of their size). That missed our marks, but beat predicting no change between like cases. The others' mean misses were: HISS 0.36 eV (17%), r²SCAN 0.39 eV (18%). At the Si and Ge of a channel, its barriers counted from H₂ in the gas were on average 0.33 eV too low (21%), and its energies to free an H atom 0.48 eV too high (18%). Some of the measured barriers count from H₂ dissolved in the oxide, which could move that first error by 0.1 eV (6%) either way. Those are all in Si, SiGe, SiC or SiO₂, and no other material's, passivant's or step's energy was checked. In 162 cases drawn at random, a wider search from another seed found a top over 0.1 eV lower in r²SCAN for 11, by up to 1.05 eV (65% of its barrier). In 124 cases, VASP's r²SCAN barrier on the same structures differed by 0.01 eV on average (0.9%).", "notes": ["In HSE06 and r²SCAN H263 ends on P10 alone, and not midway in a bond.", "In r²SCAN another route's end, with the products placed otherwise, lies 0.18 eV under this one's, so the barrier from there is that much higher."], "conventions": "The reaction energy is the end's less the start's. Each is this route's own local minimum, with the reactants or the products side by side, and their lowest form can lie well under it. Atoms keep their numbers in the clean stack, but for added ones and the site's own H, which follow those, and z runs across the layers. Each near atom is given in one periodic image, so a bond may cross the cell's edge. An IAO charge is an atom's charge in our DFT code's intrinsic atomic orbitals.", "bonds_in_HSE06": {"broken": ["In2–P9", "In2–P10", "In2–H263"], "formed": ["P10–H263"]}, "barrier_eV": {"HSE06": 1.21, "HISS": 1.32, "r²SCAN": 1.2, "RPBE": 1.16}, "reverse_barrier_eV": {"HSE06": 0.88, "HISS": 0.85, "r²SCAN": 0.91, "RPBE": 0.95}, "reaction_energy_eV": {"HSE06": 0.33, "HISS": 0.47, "r²SCAN": 0.29, "RPBE": 0.21}, "agreement_of_the_functionals": {"spread_of_the_barrier": "0.16 eV, or 13% of HSE06's barrier", "all_give_the_reaction_energy_one_sign": true}, "paths": {"HSE06": {"distance_along_it_angstrom": [0.0, 0.86, 1.76, 2.73, 3.67, 4.63, 5.38], "uncorrected_energy_eV": [0.0, 0.09, 0.58, 1.22, 0.68, 0.43, 0.34], "lengths_angstrom": {"In2–P9": [2.56, 2.57, 2.54, 2.67, 2.99, 3.59, 4.15], "In2–P10": [2.64, 2.69, 3.16, 3.43, 3.53, 3.5, 3.52], "In2–H263": [1.74, 1.72, 1.69, 1.76, 2.2, 2.6, 2.83], "P10–H263": [3.28, 3.14, 2.65, 1.88, 1.43, 1.41, 1.42], "In21–H263": [4.47, 4.72, 4.44, 3.75, 3.12, 2.96, 3.03]}}, "r²SCAN": {"distance_along_it_angstrom": [0.0, 0.93, 1.83, 2.74, 3.61, 4.63, 5.47], "uncorrected_energy_eV": [0.0, 0.09, 0.59, 1.21, 0.71, 0.42, 0.3], "lengths_angstrom": {"In2–P9": [2.56, 2.57, 2.55, 2.67, 2.93, 3.57, 4.17], "In2–P10": [2.64, 2.67, 3.12, 3.41, 3.51, 3.51, 3.54], "In2–H263": [1.75, 1.72, 1.69, 1.75, 2.14, 2.58, 2.86], "P10–H263": [3.29, 3.15, 2.66, 1.93, 1.45, 1.41, 1.42], "In21–H263": [4.43, 4.7, 4.45, 3.82, 3.22, 2.97, 3.03]}}}, "hydrogen's_vibrations_in_r²SCAN": {"moving_atoms_with_all_others_held": ["H263"], "harmonic_modes_per_cm": {"start": [408, 646, 1687], "top": ["626i", 503, 1486], "end": [586, 636, 2287]}, "zero_point_energy_to_add_eV": {"barrier": {"H": -0.047, "D": -0.033}, "reverse_barrier": {"H": -0.094, "D": -0.067}, "reaction_energy": {"H": 0.048, "D": 0.034}}}, "rates": {"about": "Estimates as (kT/h) exp(−barrier/kT), with any zero-point term above, and with no entropy or tunnelling. They are for atoms that already lie as at that end, so the supply of a reactant isn't in them. A barrier under 0.15 eV has none, nor has a path with no top between its ends, or an end that is held or that lies over a dip. The isotope ratio is from the harmonic partition functions of the modes above. An error of 0.1 eV is a factor of 18 at 125 °C, and of 6 at 400 °C.", "forward at 125 °C": {"log10_per_second": {"HSE06": -1.8, "HISS": -3.2, "r²SCAN": -1.7, "RPBE": -1.2}, "spread_in_decades": 2.0, "rate_over_that_with_D_for_every_moving_H": 1.7}, "forward at 400 °C": {"log10_per_second": {"HSE06": 4.4, "HISS": 3.6, "r²SCAN": 4.5, "RPBE": 4.8}, "spread_in_decades": 1.2, "rate_over_that_with_D_for_every_moving_H": 1.5}, "reverse at 125 °C": {"log10_per_second": {"HSE06": 3.0, "HISS": 3.3, "r²SCAN": 2.6, "RPBE": 2.1}, "spread_in_decades": 1.2, "rate_over_that_with_D_for_every_moving_H": 2.4}, "reverse at 400 °C": {"log10_per_second": {"HSE06": 7.3, "HISS": 7.5, "r²SCAN": 7.0, "RPBE": 6.7}, "spread_in_decades": 0.8, "rate_over_that_with_D_for_every_moving_H": 1.8}}, "electrons_in_HSE06": {"gap of InP, eV": 1.32, "start": {"iao_charges": {"H263": -0.16, "In2": 0.62, "P10": -0.36, "In21": 0.33}}, "top": {"iao_charges": {"H263": -0.03, "In2": 0.66, "P10": -0.4, "In21": 0.31}, "localised orbitals over the valence edge of InP": [{"eV": 0.76, "spin": "both", "filling": 1.0, "largest_shares": {"P10": 0.33, "H263": 0.14, "In2": 0.14, "P9": 0.06}}]}, "end": {"iao_charges": {"H263": 0.04, "In2": 0.55, "P10": -0.18, "In21": 0.31}, "localised orbitals over the valence edge of InP": [{"eV": -0.12, "spin": "both", "filling": 1.0, "largest_shares": {"In2": 0.27, "P9": 0.12, "O118": 0.06, "P10": 0.04}}]}}, "ends_in_HSE06": {"start": [{"atom": "H263", "bonds_angstrom": {"In2": 1.741}}, {"atom": "In2", "bonds_angstrom": {"H263": 1.741, "O118": 2.136, "P9": 2.561, "P10": 2.635}, "bond_angles_degrees": [93.6, 95.0, 110.1, 113.5, 119.9, 125.3]}, {"atom": "P10", "bonds_angstrom": {"In21": 2.57, "In20": 2.575, "In2": 2.635, "In7": 2.649}, "bond_angles_degrees": [100.5, 101.9, 102.9, 111.2, 112.7, 126.7]}, {"atom": "In21", "bonds_angstrom": {"P10": 2.57, "P29": 2.572, "P13": 2.574, "P26": 2.574}, "bond_angles_degrees": [103.2, 107.9, 108.6, 108.9, 112.6, 115.4]}], "end": [{"atom": "H263", "bonds_angstrom": {"P10": 1.419}}, {"atom": "In2", "bonds_angstrom": {"O118": 2.171}}, {"atom": "P10", "bonds_angstrom": {"H263": 1.419, "In21": 2.556, "In20": 2.639, "In7": 2.671}, "bond_angles_degrees": [95.1, 101.2, 106.6, 109.4, 111.6, 127.9]}, {"atom": "In21", "bonds_angstrom": {"P29": 2.528, "P10": 2.556, "P26": 2.559, "P13": 2.563}, "bond_angles_degrees": [103.3, 107.6, 108.9, 109.7, 113.7, 113.7]}]}, "near_atoms_in_HSE06_angstrom": {"start": {"H263": [-0.09, -1.41, -1.02], "In2": [-1.26, -0.63, 0.01], "P10": [0.51, 0.8, 1.34], "In7": [2.43, 1.77, -0.22], "O118": [-3.07, 0.28, -0.67], "P9": [-2.46, -2.23, 1.59], "In20": [-0.94, 2.13, 2.99], "O153": [1.78, 0.18, -3.23], "O127": [1.74, 2.64, -1.93], "In21": [1.9, -0.68, 2.92], "O121": [-2.63, -2.3, -1.73], "O249": [-1.3, -0.66, -3.51], "O262": [0.51, -2.37, -3.24], "Al142": [0.43, -0.81, -3.98], "Al258": [-1.3, -2.53, -2.93], "Al206": [1.18, 1.88, -3.61], "P13": [3.41, -2.18, 1.47], "In5": [2.07, -3.92, 0.2], "Al197": [-3.79, -0.95, -1.69], "O254": [-0.21, 3.1, -3.34], "O183": [-2.44, 1.98, -3.76], "O125": [2.08, -4.23, -1.85], "O236": [-0.67, -4.32, -2.54], "P26": [0.53, -2.17, 4.52], "Al148": [-1.76, 0.63, -4.73], "P15": [3.31, 3.53, 1.54], "In1": [-3.49, -3.82, -0.16], "Al190": [1.02, -4.09, -3.33], "Al225": [-4.09, 1.69, -3.31], "P29": [3.38, 0.69, 4.51]}, "top, those over 0.1 Å from the start": {"H263": [0.0, 0.0, 0.0], "In2": [-1.56, -0.64, -0.49], "P10": [0.85, 0.81, 1.48], "In7": [2.52, 1.83, -0.2], "O118": [-3.41, 0.33, -0.81], "P9": [-2.43, -2.21, 1.49], "In20": [-0.83, 2.07, 2.94], "In21": [2.07, -0.68, 3.04], "O121": [-2.62, -2.14, -1.78], "Al197": [-4.01, -0.97, -1.82], "In1": [-3.6, -3.94, -0.01], "P29": [3.5, 0.7, 4.63]}, "end, those over 0.1 Å from the start": {"H263": [0.02, -0.23, 0.94], "In2": [-1.25, 0.88, -1.34], "P10": [0.81, 0.79, 1.51], "In7": [2.52, 1.83, -0.26], "O118": [-3.36, 0.57, -0.95], "P9": [-2.2, -2.07, 1.42], "In21": [2.08, -0.76, 3.1], "O121": [-2.65, -2.18, -1.76], "O249": [-1.32, -0.56, -3.45], "O262": [0.46, -2.31, -3.14], "Al197": [-3.89, -0.91, -1.74], "In1": [-3.39, -3.73, -0.12], "P29": [3.49, 0.68, 4.62]}}, "run_times": ["r²SCAN relaxation in our DFT code (262 atoms): 101 s on 16 vCPUs (AMD EPYC).", "r²SCAN single point with a search for lower states in our DFT code, 4 runs (262 atoms): 168 to 406 s each on 16 vCPUs (AMD EPYC, Intel Xeon, Intel Xeon 6975P-C).", "sketches of the reaction's routes from a model of springs: 5 s on 2 vCPUs (AMD EPYC).", "searches for saddles and their ends with a learned potential, and not DFT (262 atoms): 55 s on one shared H100.", "r²SCAN single point in our DFT code, 3 runs (262 atoms): 83 to 171 s each on 16 vCPUs (AMD EPYC, Intel Xeon).", "r²SCAN relaxation of a reaction's end in our DFT code, 6 runs (262 atoms): 122 to 190 s each on 16 vCPUs (AMD EPYC, Intel Xeon).", "r²SCAN elastic band in our DFT code (262 atoms): 921 s on 32 vCPUs (AMD EPYC).", "HSE06 relaxation in our DFT code (262 atoms): 233 s on 32 vCPUs (AMD EPYC).", "HSE06 single point with a search for lower states in our DFT code (262 atoms): 54 s on one H200.", "HSE06 relaxation of a reaction's end in our DFT code (262 atoms): 342 s on 32 vCPUs (Intel Xeon).", "HSE06 relaxation of a reaction's end in our DFT code (262 atoms): 15 s on one H100.", "HSE06 elastic band in our DFT code (262 atoms): 109 s on one H100.", "HSE06 single point with a search for lower states in our DFT code, 3 runs (262 atoms): 46 to 47 s each on one H100.", "HISS single point with a search for lower states in our DFT code, 3 runs (262 atoms): 62 to 66 s each on one H100.", "HISS single point with a search for lower states in our DFT code (262 atoms): 61 s on one H200.", "RPBE single point with a search for lower states in our DFT code, 4 runs (262 atoms): 147 to 713 s each on 16 vCPUs (AMD EPYC, Intel Xeon).", "r²SCAN displacements of hydrogen in our DFT code, 3 runs (262 atoms): 250 to 982 s each on 16 vCPUs (AMD EPYC, Intel Xeon)."]}